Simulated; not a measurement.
{"formula": "Ni14IrGe", "space_group": "Amm2", "property": "relaxed structure and formation energy", "method": {"name": "r²SCAN", "program": "dft", "known_error": "On magnetic metals in our tests, it missed measured formation enthalpies by 0.08 eV per atom and volumes by 2% on average. Its competing phases and elements may have used any of our builds. Put on one zero, their energies agreed within 0.13 meV per atom in nine of ten, but about one magnetic run in fifty ended in another state."}, "notes": ["A learned potential took the relaxation's first steps, and DFT finished it. No distortion of lower symmetry was looked for, except any that an order of spins or orbitals brings, so the crystal may be unstable against one.", "The values with spin–orbit coupling rest on a further run, with no atom moved and the spins started along c. All the others leave it out.", "The hull is built from a list of measured and predicted phases of these elements, in the same method. Most of those were relaxed by a learned potential and then loosely by DFT, which in a few left the potential's cell as it was.", "In our tests the cohesive energies of 22 transition metals missed by 0.4 eV per atom on average, and a compound carries its elements' errors in proportion.", "The states at the Fermi level are averaged over about 0.1 eV.", "A label such as Ni1 counts that element's sites, in the structure's order.", "The formation energy is relative to ferromagnetic fcc Ni, fcc Ir and diamond Ge.", "Our list of phases has no other structure of this formula, so none was compared.", "r²SCAN can give a metal moments that are too large, or that the real one lacks, and can choose the wrong order."], "structure": {"cell": {"a": 8.162, "b": 4.969, "c": 8.692}, "sites": [["Ni", "2a", 0, 0, -0.0001], ["Ni", "2a", 0, 0, 0.5], ["Ni", "4c", 0.2439, 0, 0.6646], ["Ni", "4c", 0.2467, 0, 0.1658], ["Ni", "4d", 0, 0.2496, 0.2494], ["Ni", "4e", 0.5, 0.2486, 0.5799], ["Ni", "8f", 0.244, 0.2487, 0.4169], ["Ir", "2b", 0.5, 0, 0.8289], ["Ge", "2b", 0.5, 0, 0.3292]], "relaxed_in": "r²SCAN", "before_relaxation": {"source": "a calculated one from the Alexandria database", "space_group": "Amm2", "cell": {"a": 8.243, "b": 5.024, "c": 8.781}, "sites": [["Ni", "2a", 0, 0, 0], ["Ni", "2a", 0, 0, 0.4995], ["Ni", "4c", 0.2442, 0, 0.6649], ["Ni", "4c", 0.2471, 0, 0.1655], ["Ni", "4d", 0, 0.2488, 0.2498], ["Ni", "4e", 0.5, 0.2481, 0.58], ["Ni", "8f", 0.2443, 0.2496, 0.4169], ["Ir", "2b", 0.5, 0, 0.8295], ["Ge", "2b", 0.5, 0, 0.3288]]}}, "values": {"formation_energy_eV_per_atom": -0.018, "energy_above_hull_meV_per_atom": 46, "cohesive_energy_eV_per_atom": 4.78, "band_gap_eV": 0.0, "states_at_fermi_level_per_eV_per_atom": 1.08, "unenhanced_sommerfeld_coefficient_mJ_per_K2_per_mol_of_atoms": 2.54, "density_g_per_cm3": 10.24, "volume_Å3_per_atom": 11.01, "magnetic_order": "ferromagnetic", "kind_of_order_is_decided_in_this_method": true, "net_moment_μB_per_formula_unit": 9.79, "formation_energy_with_spin_orbit_eV_per_atom": -0.018, "band_gap_with_spin_orbit_eV": 0.0, "states_at_fermi_level_with_spin_orbit_per_eV_per_atom": 1.08, "dimensions_of_bonding": 3, "is_polar": true, "nearest_neighbours_Å": {"Ni–Ni": 2.45, "Ir–Ge": 2.48}, "neighbours": {"Ni1, Ni2 and Ni5": "12 Ni at 2.45 to 2.51 Å [anticuboctahedron]", "Ni3": "11 Ni at 2.45 to 2.54 Å and 1 Ir at 2.53 Å [cuboctahedron]", "Ni4": "11 Ni at 2.47 to 2.53 Å and 1 Ge at 2.51 Å [cuboctahedron]", "Ni6": "8 Ni at 2.47 to 2.54 Å, 2 Ir at 2.49 and 2.51 Å and 2 Ge at 2.50 Å [anticuboctahedron]", "Ni7": "10 Ni at 2.45 to 2.52 Å, 1 Ge at 2.54 Å and 1 Ir at 2.55 Å [cuboctahedron]", "Ir": "2 Ge at 2.48 Å and 10 Ni at 2.49 to 2.55 Å [anticuboctahedron]", "Ge": "2 Ir at 2.48 Å and 10 Ni (4 at 2.50, 2 at 2.51 and 4 at 2.54 Å) [anticuboctahedron]"}, "lowest_mixture_of_other_formulas": [{"formula": "Ni", "share_of_atoms": 0.625}, {"formula": "Ni3Ge", "space_group": "Pm-3m", "share_of_atoms": 0.25, "formation_energy_eV_per_atom": -0.244, "structure_is_from": "the Materials Project"}, {"formula": "NiIr", "space_group": "I4_1/amd", "share_of_atoms": 0.125, "formation_energy_eV_per_atom": -0.021, "structure_is_from": "Alexandria"}], "energy_above_that_mixture_meV_per_atom": 46}, "run_times": {"relaxation_and_ground_state": ["The learned potential PET-OMat, first guess at the structure, which DFT may not use (16 atoms): 9 s on 4 vCPUs (Intel Xeon).", "r²SCAN single point, 2 runs (16 atoms): 34 s (180 k-points, light settings) and 57 s (48 k-points, spin-polarised) on 4 vCPUs (Intel Xeon).", "r²SCAN single point, 14 runs (16 atoms): from 9 s (180 k-points, spin-polarised, light settings) to 2.5 min (1,296 k-points, spin-polarised) on 16 vCPUs, summing to 9.4 min.", "r²SCAN relaxation, 3 runs (16 atoms): from 30 s (240 k-points, 5 steps) to 2.0 min (1,296 k-points, spin-polarised, 4 steps) on 16 vCPUs, summing to 3.6 min.", "r²SCAN single point with band energies (16 atoms, 1,296 k-points, bands at 223 k-points, spin-polarised): 3.5 min on 16 vCPUs (Intel Xeon).", "r²SCAN single point with density of states (16 atoms, 108 k-points, 864-point k-mesh for the density of states, spin-polarised): 67 s on 16 vCPUs (Intel Xeon).", "r²SCAN+SOC single point with density of states (16 atoms, 108 k-points, 864-point k-mesh for the density of states): 3.7 min on 16 vCPUs (Intel Xeon).", "Together these used 5.8 vCPU-hours."]}}